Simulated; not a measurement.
{"formula": "YScGa6", "space_group": "P-6m2", "property": "orbital make-up of the electronic states", "method": {"name": "r²SCAN, with Löwdin's projections of the states", "program": "our DFT code", "known_error": "In our tests on 61 crystals, our DFT code and VASP agreed within 0.05 eV on a centre and 1 point on a share nine times in ten, but another choice of orbitals often changes a share by 10 to 60% of itself, and typically moves a centre by 0.1 eV, or by 0.3 for an early metal's d and 0.7 for a metal's p."}, "notes": ["Our DFT code projects the states on free atoms' orbitals, made orthogonal by Löwdin's method, and our own script averages over energy, so counts and shares are approximate.", "A shell's centre is the mean energy of the middle 80% of its filled states, over all its element's atoms, and its marks are the means around their 10% and 90% points. Its count includes its share of the bonds, so a formally empty shell has one too.", "Energies are from the Fermi level, and states are counted down to −17 eV. A shell may have gaps between its marks, so its centre is a mean and needn't be a level. Weight in a distant band can pull a mark far out, and the centre too.", "Densities of states are of both spins, and are converged to about 5%, except beside narrow peaks and in dips. Those at the Fermi level are averaged over about 0.1 eV, so beside a steep edge they take in its tail.", "The rest of the states lies in shells that aren't named, such as most elements' outer s, or in no orbital, as between the atoms. Most metals' empty p shells aren't projected on, so their neighbours' counts and shares take in part of that weight.", "The d shells of Y and Sc are wide enough to take in part of the neighbours' states, so their weight in the filled states and at the Fermi level can be too high."], "caution": "The crystal's structure or ground state is in some doubt; see the notes after the results.", "values": {"filled_shells": {"Y 4d": {"electrons_per_atom": 2.4, "centre_eV": -2.66, "lower_mark_eV": -6.7, "upper_mark_eV": -0.6}, "Sc 3d": {"electrons_per_atom": 1.9, "centre_eV": -2.02, "lower_mark_eV": -5.7, "upper_mark_eV": -0.4}, "Ga 4s": {"electrons_per_atom": 1.1, "centre_eV": -6.25, "lower_mark_eV": -10.4, "upper_mark_eV": -1.9}, "Ga 4p": {"electrons_per_atom": 2.1, "centre_eV": -3.7, "lower_mark_eV": -8.7, "upper_mark_eV": -0.8}}, "states_at_the_fermi_level_per_eV_per_atom": 0.28, "mean_states_per_eV_per_atom_in_ranges_from_the_fermi_level": {"−1.5 to 0 eV": 0.42, "−0.3 to 0 eV": 0.28, "0 to 0.3 eV": 0.29, "0 to 1.5 eV": 0.38}, "shares_at_the_fermi_level_percent": {"Ga 4p": 47, "Sc 3d": 25, "Y 4d": 16, "Ga 4s": 9, "the rest": 3}, "states_at_the_fermi_level_per_eV_per_atom_of_its_element": {"Y 4d": 0.36, "Sc 3d": 0.55, "Ga 4s": 0.034, "Ga 4p": 0.17}}, "structure": {"cell": {"a": 6.137, "c": 4.469}, "sites": [["Y", "1a", 0, 0, 0], ["Sc", "1d", "1/3", "2/3", 0.5], ["Ga", "3j", 0.5139, 0.4861, 0], ["Ga", "3k", 0.812, 0.188, 0.5]], "relaxed_in": "r²SCAN", "starting_structure": "a calculated one from the Alexandria database"}, "ground_state": {"method": "r²SCAN", "program": "our DFT code", "energy_above_hull_meV_per_atom": 44, "magnetic_order": "none"}, "notes_on_the_results": {"notes": ["Within 1.5 eV of the Fermi level the density of states, per eV and atom and averaged over about 0.1 eV, is highest (0.67) at the upper end of that range. Within 1.5 eV of the Fermi level it is lowest (0.18) at +0.60 eV.", "The remaining notes are on the crystal's structure and ground state.", "Another structure of this formula, one from Alexandria in space group P4/mmm, lies 12 meV per atom below the crystal."]}, "run_times": {"this_property": ["Our DFT code, r²SCAN single point with density of states (8 atoms, 392 k-points, 2,535-point k-mesh for the density of states): 91 s on 4 vCPUs (Intel Xeon)."]}}